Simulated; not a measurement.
{"formula": "Ca6Au2In", "space_group": "Immm", "property": "Mössbauer parameters", "of": {"nucleus": "197Au"}, "method": {"name": "r²SCAN", "program": "dft", "known_error": "Those of linear gold(I) were 11 to 38% too small, and those of square-planar gold(III) up to 1.9 mm/s off, most of all where the measured one is near zero. These runs use the DFT code's usual PAW data, as the ground state did."}, "notes": ["The hyperfine field rests on the calculated magnetic order, leaves out its orbital and dipolar parts, which can be as large, and isn't given as a value. It has hardly been tested at this nucleus, and may be several times off.", "Spin–orbit coupling is left out, which can move the gradients at and beside Au and In. In our tests it moved some heavy elements' by next to nothing, and Bi's in Bi₂Se₃ by over half.", "The gradients are those of the magnetic state, whose order, uneven filling of the orbitals or slight distortion can give a site a gradient or an asymmetry that the structure's symmetry forbids.", "The line was fitted to shifts from −1.47 to +2.45 mm/s, so one outside that range may be further off."], "caution": "Some of these results are doubtful; see the notes after them.", "structure": {"cell": {"a": 9.651, "b": 10.254, "c": 11.164}, "sites": [["Ca", "8l", 0, 0.3099, 0.2433], ["Ca", "8m", 0.1885, 0, 0.1581], ["Ca", "8n", 0.2909, 0.3226, 0], ["Au", "4g", 0, 0.1823, 0], ["Au", "4i", 0, 0, 0.3657], ["In", "2b", 0, 0.5, 0.5], ["In", "2d", 0.5, 0, 0.5]], "relaxed_in": "r²SCAN", "starting_structure": "a calculated one from the Alexandria database"}, "values": {"sites": {"Au1": {"isomer_shift_mm_per_s": null, "quadrupole_splitting_mm_per_s": 1.26, "Vzz_1e21_V_per_m2": 10.8, "asymmetry": 0.8, "Vzz_axis": "along c", "contact_hyperfine_field_T": null}, "Au2": {"isomer_shift_mm_per_s": null, "quadrupole_splitting_mm_per_s": -1.58, "Vzz_1e21_V_per_m2": -13.5, "asymmetry": 0.79, "Vzz_axis": "along b", "contact_hyperfine_field_T": null}}}, "ground_state": {"method": "r²SCAN", "program": "dft", "energy_above_hull_meV_per_atom": 32, "magnetic_order": "ferromagnetic", "kind_of_order_is_decided_in_this_method": false}, "notes_on_the_results": {"notes": ["The parameters are for atoms at rest. Velocities are for the γ ray of 77.3 keV. The splitting has the sign of eQVzz, for the ground level's tabulated quadrupole moment Q of +547 mb (Stone, IAEA, INDC(NDS)-0833, 2021). A site's number counts its element's sites in the structure's order.", "At Au1 the isomer shift comes out as +6.93 mm/s.", "At Au1, a coarser mesh of k-points changes the quadrupole splitting by 0.06 mm/s.", "At Au1 the calculation gives a contact hyperfine field of +27.7 T, counted as positive along the crystal's net spin moment.", "At Au2 the isomer shift comes out as +6.81 mm/s.", "At Au2 the calculation gives a contact hyperfine field of +38.6 T, counted as positive along the crystal's net spin moment.", "The isomer shift is against a source in Pt, from the density at the nucleus by a straight line that is fitted to the measured shifts of 12 sites. It misses those by nearly a fifth of their range, so the shift isn't given as a value.", "The remaining notes are on the crystal's structure and ground state.", "The magnetic order is undecided, since no order with opposed spins was tried. DFT often gives a metal weak moments that the real one lacks, so this one's may not be real."]}, "run_times": {"this_property": ["r²SCAN single point with electric field gradients (18 atoms, 7×7×7 k-mesh, spin-polarised): 8.5 min on 16 vCPUs (Intel Xeon).", "r²SCAN single point with electric field gradients on a coarser k-mesh as a check (18 atoms, 192 k-points, spin-polarised): 2.4 min on 16 vCPUs (Intel Xeon).", "Together these used 2.9 vCPU-hours."]}}